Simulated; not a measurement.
{"formula": "CePdAl", "space_group": "P-62m", "property": "magnetic ordering temperature, exchange couplings and magnons", "method": {"name": "r²SCAN linear response, with a classical Monte Carlo", "program": "The DFT code and UppASD 6.0.2"}, "notes": ["The spins are turned slightly, with all the electrons free to relax, and the energy is mapped on E = −Σ J e·e over pairs of unit vectors, so a positive J favours parallel spins.", "The response is on a k-mesh of 588 points, with 102 empty bands and a smearing of 0.1 eV.", "The Curie–Weiss temperature is much rougher than an ordering temperature, and can have the wrong sign where couplings compete.", "The remaining notes are on the crystal's structure and ground state.", "r²SCAN leaves the 4f electron of trivalent Ce at the Fermi level, which can make an insulator a metal. A partly filled 4f shell has several states in r²SCAN, and a calculation can end in one that is up to 0.1 eV per atom above the lowest.", "r²SCAN can give a metal moments that are too large, or that the real one lacks, and can choose the wrong order."], "caution": "Some of these results are doubtful; see the notes after them.", "structure": {"cell": {"a": 7.194, "c": 4.233}, "sites": [["Ce", "3f", 0.4229, 0, 0], ["Pd", "1a", 0, 0, 0], ["Pd", "2d", "1/3", "2/3", 0.5], ["Al", "3g", 0.7737, 0, 0.5]], "relaxed_in": "r²SCAN", "starting_structure": "a measured one from the Crystallography Open Database"}, "values": {"curie_temperature_K": null}, "measured": ["The measured magnetic order is antiferromagnetic, incommensurate, with k = (1/2, 0, 0.35), at low temperature (quoted by Prokeš et al., Journal of Magnetism and Magnetic Materials, 2007).", "The measured Néel temperature is 2.7 K (quoted by Prokeš et al., Journal of Magnetism and Magnetic Materials, 2007).", "A real order can be non-collinear, or repeat over a longer distance than any of the few arrangements that are calculated."], "ground_state": {"method": "r²SCAN", "program": "dft", "energy_above_hull_meV_per_atom": 0, "magnetic_order": "ferromagnetic", "kind_of_order_is_decided_in_this_method": false}, "notes_on_the_results": {"notes": ["Because of the f moments of Ce, none of the figures below is given as a value.", "In this calculation it is a metal. Its spins are Ce 1.05 μB, with what they induce around them. Spin–orbit coupling is left out, and the functional describes the f moments of Ce badly, so what follows may be far from the truth.", "The chief couplings in meV, each with the first atom's number of such neighbours: Ce–Ce +1.94 (4 at 3.72 Å), −0.78 (2 at 4.23 Å), +0.09 (8 at 5.64 Å), −0.06 (4 at 6.76 Å), −0.23 (2 at 7.19 Å), +0.16 (2 at 7.19 Å), −0.10 (4 at 7.19 Å).", "All of one atom's couplings add up to: Ce +6.04 meV. The model fades them out between 7 and 14 Å, and each sum is of the faded ones, though the chief couplings are given whole.", "Cooled in UppASD, the model ends in another collinear order, 1.0 meV per spin below this order. That gain is 25.3% of the cooled state's energy. In that state the Ce–Ce pairs at 4.23 Å that are parallel in this order have a mean cosine of −1.00, and the Ce–Ce pairs at 5.64 Å that are parallel in this order have a mean cosine of −1.00.", "In a classical Monte Carlo (UppASD) the cooled state orders at 19 K, against 31 K in mean field. That state isn't the collinear order that was calculated. Couplings from small turns may not hold so far from the calculated order, so they suggest only that turning some spins would lower it. Moments this small change their size as they turn, which the model leaves out, so the temperatures may be wrong by a factor of two or more. The Curie–Weiss temperature is +23 K.", "The remaining notes are on the crystal's structure and ground state.", "One structure of this formula that might lie lower, CePdAl (from the Materials Project, space group Pmmn, with 42 atoms in its primitive cell), went uncalculated, so the energy above the hull may be too low.", "The magnetic order is undecided, since the lowest states are too close to rank with confidence."]}, "run_times": {"this_property": ["r²SCAN single point (9 atoms, 112 k-points, spin-polarised, light settings): 88 s on 4 vCPUs (AMD EPYC).", "r²SCAN single point with exchange couplings (9 atoms, 588 k-points, spin-polarised): 13 min on 16 vCPUs (AMD EPYC).", "UppASD, classical Heisenberg Monte Carlo temperature scan with the model's ground state (3 spins and 273 couplings per cell, supercells of some thousands of spins): 33 s on 16 vCPUs (AMD EPYC).", "Together these used 3.8 vCPU-hours."]}}